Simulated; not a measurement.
{"formula": "C15H15ClN4O4", "space_group": "P-1", "property": "orbital make-up of the electronic states", "method": {"name": "r²SCAN+rVV10, with Löwdin's projections of the states", "program": "our DFT code", "known_error": "In our tests on 61 crystals, our DFT code and VASP agreed within 0.05 eV on a centre and 1 point on a share nine times in ten, but another choice of orbitals often changes a share by 10 to 60% of itself, and typically moves a centre by 0.1 eV, or by 0.3 for an early metal's d and 0.7 for a metal's p."}, "notes": ["Our DFT code projects the states on free atoms' orbitals, made orthogonal by Löwdin's method, and our own script averages over energy, so counts and shares are approximate.", "A shell's centre is the mean energy of the middle 80% of its filled states, over all its element's atoms, and its marks are the means around their 10% and 90% points. Its count includes its share of the bonds, so a formally empty shell has one too.", "What a shell has below the lowest energy that is counted, as in the 2s bands of N, O and F, is left out, so its count can be short.", "Energies are from the valence-band top, and states are counted down to −12 eV. A shell may have gaps between its marks, so its centre is a mean and needn't be a level. Weight in a distant band can pull a mark far out, and the centre too.", "The shares of the highest filled and the lowest empty state are means over any states that are degenerate with them. Those within 0.3 eV can differ, since a flatter band nearby can outweigh that state.", "The rest of the states lies in shells that aren't named, such as most elements' outer s, or in no orbital, as between the atoms."], "caution": "The crystal's structure or ground state is in some doubt; see the notes after the results.", "values": {"filled_shells": {"C 2p": {"electrons_per_atom": 2.7, "centre_eV": -5.35, "lower_mark_eV": -9.7, "upper_mark_eV": -1.5}, "H 1s": {"electrons_per_atom": 0.7, "centre_eV": -5.95, "lower_mark_eV": -9.8, "upper_mark_eV": -3.2}, "O 2p": {"electrons_per_atom": 4.5, "centre_eV": -4.15, "lower_mark_eV": -8.9, "upper_mark_eV": -1.4}, "N 2p": {"electrons_per_atom": 2.8, "centre_eV": -5.13, "lower_mark_eV": -8.8, "upper_mark_eV": -0.3}, "Cl 3p": {"electrons_per_atom": 5.0, "centre_eV": -3.54, "lower_mark_eV": -6.8, "upper_mark_eV": -1.5}}, "shares_within_0.3_eV_of_the_valence_band_top_percent": {"N 2p": 42, "C 2p": 35, "O 2p": 9, "Cl 3p": 3, "H 1s": 1, "the rest": 11}, "shares_within_0.3_eV_of_the_conduction_band_bottom_percent": {"C 2p": 39, "N 2p": 32, "O 2p": 27, "the rest": 2}, "shares_of_the_highest_filled_state_percent": {"C 2p": 45, "N 2p": 30, "O 2p": 13, "Cl 3p": 3, "the rest": 8}, "shares_of_the_lowest_empty_state_percent": {"C 2p": 38, "N 2p": 32, "O 2p": 27, "Cl 3p": 1, "the rest": 2}}, "structure": {"cell": {"a": 5.909, "b": 10.649, "c": 12.575, "alpha": 71.98, "beta": 81.23, "gamma": 81.37}, "sites": [["C", "2i", 0.0037, 0.3812, 0.1775], ["C", "2i", 0.0162, 0.2638, 0.0077], ["C", "2i", 0.0824, 0.0776, 0.7605], ["C", "2i", 0.0853, 0.0142, 0.6804], ["C", "2i", 0.1077, 0.047, 0.3232], ["C", "2i", 0.1123, 0.9185, 0.16], ["C", "2i", 0.1702, 0.7459, 0.9072], ["C", "2i", 0.1785, 0.6881, 0.8225], ["C", "2i", 0.1908, 0.3949, 0.0948], ["C", "2i", 0.1944, 0.3369, 0.0101], ["C", "2i", 0.1981, 0.3375, 0.5326], ["C", "2i", 0.3048, 0.979, 0.1645], ["C", "2i", 0.3049, 0.041, 0.246], ["C", "2i", 0.4418, 0.788, 0.5143], ["C", "2i", 0.4567, 0.6742, 0.3735], ["H", "2i", 0.1148, 0.2709, 0.5046], ["H", "2i", 0.1088, 0.3472, 0.6126], ["H", "2i", 0.2309, 0.123, 0.7655], ["H", "2i", 0.236, 0.0054, 0.621], ["H", "2i", 0.2429, 0.1434, 0.4013], ["H", "2i", 0.188, 0.4352, 0.4702], ["H", "2i", 0.2619, 0.8174, 0.4973], ["H", "2i", 0.2779, 0.7177, 0.3718], ["H", "2i", 0.3066, 0.8016, 0.9102], ["H", "2i", 0.3202, 0.6972, 0.756], ["H", "2i", 0.328, 0.4508, 0.0963], ["H", "2i", 0.4541, 0.9749, 0.103], ["H", "2i", 0.453, 0.0872, 0.2507], ["H", "2i", 0.4645, 0.5661, 0.3977], ["H", "2i", 0.4516, 0.293, 0.7108], ["O", "2i", 0.0922, 0.1115, 0.3997], ["O", "2i", 0.1523, 0.5113, 0.2606], ["O", "2i", 0.1638, 0.5737, 0.6586], ["O", "2i", 0.4838, 0.1774, 0.4129], ["N", "2i", 0.0029, 0.5564, 0.7343], ["N", "2i", 0.0363, 0.2067, 0.9203], ["N", "2i", 0.1281, 0.86, 0.0747], ["N", "2i", 0.4365, 0.2849, 0.5478], ["Cl", "2i", 0.4228, 0.3574, 0.9052]], "relaxed_in": "r²SCAN+rVV10", "starting_structure": "a measured one from the Crystallography Open Database"}, "ground_state": {"method": "r²SCAN+rVV10", "program": "our DFT code", "energy_above_hull_meV_per_atom": 364, "magnetic_order": "none"}, "notes_on_the_results": {"notes": ["The remaining notes are on the crystal's structure and ground state.", "Its volume ends 7% smaller than in the measured structure from which it began. The calculation leaves out thermal and zero-point expansion.", "In our tests on crystals of molecules, so narrow a gap in r²SCAN+rVV10 was typically 25 to 40% narrower than HSE06's, which may itself be too narrow."]}, "run_times": {"this_property": ["Our DFT code, r²SCAN+rVV10 single point with density of states (78 atoms, 45 k-points, 300-point k-mesh for the density of states): 7.2 min on 16 vCPUs (Intel Xeon)."]}}